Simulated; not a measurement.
{"formula": "C16H12K2N4O22U", "space_group": "P-1", "property": "relaxed structure and formation energy", "method": {"name": "r²SCAN+U (U = 1 eV on uranium)", "program": "dft", "known_error": "On layered and molecular crystals in our tests, it missed measured formation enthalpies by 0.09 eV per atom on average, and without dispersion forces made volumes 4% too large."}, "notes": ["The values with spin–orbit coupling rest on a further run, with no atom moved. All the others leave it out.", "The hull is built from a list of measured and predicted phases of these elements, in the same method. Most of those were relaxed by a learned potential and then loosely by DFT, which in a few left the potential's cell as it was.", "The energies of the metals with a U, and of O₂, F₂ and Cl₂, each have a shift that is fitted to measured formation enthalpies.", "The formation energy leaves out zero-point energy, which matters with so much hydrogen.", "An organic compound can lie far above the hull and still keep, since its bonds change only over high barriers.", "The groups are judged by their atoms' distances, and leave out bonds to metals.", "A label such as C1 counts that element's sites, in the structure's order.", "Our list of phases has no other structure of this formula, so none was compared.", "Uranium has no stable isotope, so this crystal is radioactive.", "The formation energy isn't corrected for spin–orbit coupling.", "In our tests on UO₂, CeO₂ and CeF₃, the gap in r²SCAN+U was about 1 to 3 eV too narrow (against the measured gaps in Chen and Kaltsoyannis, J. Phys. Chem. C 126, 11426, 2022; Lukens et al., Chemical Science, 2023; and Itoh et al., Journal of Luminescence, 2009).", "With spin–orbit coupling a gap in r²SCAN+U is usually too narrow, so it needn't be nearer the real one than the gap without."], "values": {"formation_energy_eV_per_atom": -1.069, "energy_above_hull_meV_per_atom": 137, "band_gap_eV": 2.69, "gap_is_direct": true, "least_direct_gap_eV": 2.69, "density_g_per_cm3": 2.36, "volume_Å3_per_atom": 11.46, "magnetic_order": "none", "band_gap_with_spin_orbit_eV": 2.51, "least_direct_gap_with_spin_orbit_eV": 2.51, "covalent_groups_of_non_metals_per_formula_unit": {"C8H2N2O8": 2, "H2O": 4}, "dimensions_of_bonding": 2, "is_polar": false, "nearest_neighbours_Å": {"O–H": 0.98, "C–O": 1.22, "C–N": 1.33, "U–O": 1.77, "K–O": 2.75}, "neighbours": {"K": "9 O at 2.75 to 3.36 Å [1 more O at 3.82 Å]", "U": "6 O (2 at 1.77, 2 at 2.46 and 2 at 2.47 Å, the nearest two 180° apart) and 2 N at 2.69 Å [distorted UO₆N₂ hexagonal bipyramid]", "C1, C3, C6 and C8": "2 O at 1.22 to 1.31 Å (126° apart) and 1 C at 1.50 to 1.51 Å", "C2, C4, C5 and C7": "1 N at 1.33 Å and 2 C at 1.39 to 1.51 Å", "O1 and O2": "1 C at 1.26 to 1.27 Å, 1 U at 2.46 to 2.47 Å and 1 K at 2.78 to 2.84 Å", "O3": "1 C at 1.22 Å and 1 K at 2.75 Å", "O4": "1 U at 1.77 Å", "O5 and O7": "1 C at 1.22 to 1.24 Å and 2 K (1 at 2.78 to 2.84 and 1 at 3.31 to 3.36 Å)", "O6": "1 C at 1.24 Å and 2 K at 3.10 and 3.13 Å", "O8 and O10": "1 H at 1.02 to 1.04 Å and 1 C at 1.30 to 1.31 Å", "O9 and O11": "2 H at 0.98 Å (106° apart)", "N1": "2 C at 1.33 Å (120° apart) and 1 U at 2.69 Å", "N2": "2 C at 1.33 Å (118° apart)", "H1 and H5": "1 O at 0.98 Å, facing 1 O at 1.80 to 1.83 Å (O–H···O 165 to 175°)", "H2 and H6": "1 O at 0.98 to 1.02 Å, facing 1 O at 1.55 to 1.73 Å (O–H···O 166 to 171°)", "H3": "1 O at 0.98 Å, facing 1 N at 2.02 Å (O–H···N 150°)", "H4": "1 O at 1.04 Å, facing 1 O at 1.48 Å (O–H···O 172°)"}, "shortest_distances_of_other_pairs_Å": {"K–C": 3.29}, "lowest_mixture_of_other_formulas": [{"formula": "NH4HCO3", "space_group": "Pccn", "share_of_atoms": 0.263, "formation_energy_eV_per_atom": -0.98, "structure_is_from": "the Materials Project"}, {"formula": "KHCO3", "space_group": "P-1", "share_of_atoms": 0.21, "formation_energy_eV_per_atom": -1.703, "structure_is_from": "the Materials Project"}, {"formula": "CO2", "space_group": "Pa-3", "share_of_atoms": 0.184, "formation_energy_eV_per_atom": -1.463, "structure_is_from": "the Materials Project"}, {"formula": "C3H3O3N3", "space_group": "C2/c", "share_of_atoms": 0.175, "formation_energy_eV_per_atom": -0.719, "structure_is_from": "the Materials Project"}, {"formula": "C", "share_of_atoms": 0.114}, {"formula": "UO2", "space_group": "Cmce", "share_of_atoms": 0.053, "formation_energy_eV_per_atom": -3.696, "structure_is_from": "our own calculations"}], "energy_above_that_mixture_meV_per_atom": 137}, "structure": {"cell": {"a": 8.237, "b": 8.732, "c": 10.29, "alpha": 110.82, "beta": 108.28, "gamma": 88.93}, "sites": [["K", "2i", 0.0488, 0.2625, 0.4888], ["U", "1a", 0, 0, 0], ["C", "2i", 0.152, 0.6465, 0.8179], ["C", "2i", 0.1817, 0.6206, 0.9601], ["C", "2i", 0.1755, 0.9128, 0.3118], ["C", "2i", 0.2016, 0.7556, 0.2018], ["C", "2i", 0.2477, 0.4849, 0.9926], ["C", "2i", 0.2668, 0.328, 0.8769], ["C", "2i", 0.271, 0.6212, 0.2338], ["C", "2i", 0.3173, 0.6158, 0.3854], ["O", "2i", 0.0787, 0.7737, 0.8124], ["O", "2i", 0.12, 0.0208, 0.2579], ["O", "2i", 0.1452, 0.2547, 0.7678], ["O", "2i", 0.1921, 0.1142, 0.0295], ["O", "2i", 0.2073, 0.5524, 0.7224], ["O", "2i", 0.2076, 0.9271, 0.442], ["O", "2i", 0.212, 0.5578, 0.4203], ["O", "2i", 0.421, 0.2821, 0.9103], ["O", "2i", 0.461, 0.0257, 0.7166], ["O", "2i", 0.4771, 0.6716, 0.4662], ["O", "2i", 0.489, 0.7118, 0.7271], ["N", "2i", 0.1578, 0.752, 0.0653], ["N", "2i", 0.2927, 0.4871, 0.1296], ["H", "2i", 0.3747, 0.9958, 0.6192], ["H", "2i", 0.384, 0.6487, 0.7151], ["H", "2i", 0.4183, 0.316, 0.2012], ["H", "2i", 0.4279, 0.1716, 0.8293], ["H", "2i", 0.4746, 0.9247, 0.7377], ["H", "2i", 0.4947, 0.6761, 0.5704]], "relaxed_in": "r²SCAN+U (U = 1 eV on uranium)", "before_relaxation": {"source": "a measured one from the Crystallography Open Database", "space_group": "P-1", "cell": {"a": 8.052, "b": 8.755, "c": 10.254, "alpha": 110.27, "beta": 107.09, "gamma": 90.14}, "sites": [["K", "2i", 0.0555, 0.2653, 0.4873], ["U", "1a", 0, 0, 0], ["C", "2i", 0.1457, 0.648, 0.8148], ["C", "2i", 0.1789, 0.6232, 0.9586], ["C", "2i", 0.1789, 0.9159, 0.3115], ["C", "2i", 0.2028, 0.7586, 0.2003], ["C", "2i", 0.2442, 0.4875, 0.9906], ["C", "2i", 0.2636, 0.3319, 0.8748], ["C", "2i", 0.2715, 0.6236, 0.2322], ["C", "2i", 0.3226, 0.6186, 0.3837], ["O", "2i", 0.0698, 0.7737, 0.8102], ["O", "2i", 0.1251, 0.0235, 0.257], ["O", "2i", 0.1428, 0.2585, 0.7657], ["O", "2i", 0.1964, 0.1105, 0.0225], ["O", "2i", 0.1997, 0.555, 0.7178], ["O", "2i", 0.21, 0.929, 0.4405], ["O", "2i", 0.221, 0.5592, 0.4244], ["O", "2i", 0.4208, 0.287, 0.9097], ["O", "2i", 0.4575, 0.0289, 0.7168], ["O", "2i", 0.4872, 0.678, 0.4598], ["O", "2i", 0.4982, 0.715, 0.7245], ["N", "2i", 0.157, 0.755, 0.0639], ["N", "2i", 0.2898, 0.4887, 0.1273], ["H", "2i", 0.3992, 0.9986, 0.6126], ["H", "2i", 0.3998, 0.6507, 0.7202], ["H", "2i", 0.4104, 0.3026, 0.2048], ["H", "2i", 0.419, 0.1823, 0.8341], ["H", "2i", 0.4817, 0.9378, 0.737], ["H", "2i", 0.4995, 0.6885, 0.5529]]}}, "measured": ["Measured at 100 K: a = 8.052 Å, b = 8.755 Å, c = 10.254 Å, α = 110.27°, β = 107.09° and γ = 90.14° (Crystal Growth & Design, 2008; COD 4503526). The relaxed volume is 1.5% larger. In the measured cell, the relaxed fractional coordinates put every atom but H within 0.14 Å of its measured place, and every H within 0.26 Å. A measured place of H is often rough, above all where it was found with X-rays, which hardly see H and put it too near the atom that it is bonded to."], "notes_on_the_results": {"notes": ["DFT reaches this structure both by itself and after a learned potential has taken the relaxation's first steps. No distortion of lower symmetry was looked for, except any that an order of spins or orbitals brings, so the crystal may be unstable against one.", "The strongest bonds, judged by their lengths, form layers and separate H₂O groups, and the shortest contact between those is O–H at 1.48 Å. Between atoms other than H it is O–O at 2.51 Å.", "The formation energy is relative to bcc K, uranium's fitted energy, graphite, O₂'s fitted energy, N₂ molecules and H₂ molecules.", "No moments survive from a start with parallel spins.", "Occupations of the f shells' natural orbitals, out of 1 for each spin, with U = 1 eV on uranium: U, 0.60, 0.27 × 2, 0.12, 0.03, 0.02, 0.01 in both spins.", "The band gap is direct, at the zone-boundary point k = (0.5, 0.5, −0.5). Here k is in the reciprocal axes of the conventional cell."]}, "run_times": {"relaxation_and_ground_state": ["The learned potential PET-OMat, first guess at the structure, which DFT may not use (57 atoms): 18 s on 4 vCPUs (Intel Xeon).", "r²SCAN+U single point, 3 runs (57 atoms): from 22 s (12 k-points) to 2.1 min (18 k-points, spin-polarised) on 16 vCPUs (Intel Xeon), summing to 3.6 min.", "r²SCAN+U relaxation, 5 runs (57 atoms): from 49 s (18 k-points, 2 steps) to 4.4 min (18 k-points, 22 steps) on 16 vCPUs, summing to 14 min.", "r²SCAN+U single point with band energies, 2 runs (57 atoms, 80 k-points): 1.7 min (bands at 24 k-points) and 2.8 min (bands at 78 k-points) on 16 vCPUs (Intel Xeon).", "r²SCAN+U+SOC single point with band energies (57 atoms, 12 k-points, bands at 12 k-points): 12 min on 16 vCPUs (Intel Xeon).", "r²SCAN+U+SOC single point with band energies (57 atoms, 12 k-points, with a search for the band edges over many further k-points): 65 min on 32 vCPUs (Intel Xeon).", "Together these used 44 vCPU-hours."]}}